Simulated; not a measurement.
{"material": "amorphous SiO₂/largely crystalline HfO₂ with an oxide layer of 75% Dy and 25% Nb", "family": "dipole layers between amorphous silica and largely crystalline hafnia", "design": {"dopant": "Dy", "codopant": "Nb", "share": 25}, "added_cations_1e14_per_cm2": {"Dy": 5.44, "Nb": 1.81}, "method": "Learned potentials made this structure. NEP89 quenched the two films, and PET-MAD relaxed them, and then, with every mass set to 25 u, melted the middle of the stack at 5000 K, held it at 3200 K for 4.5 ps, cooled it to 1400 K in 9 ps and then to 100 K, and relaxed it. r²SCAN in our DFT code at 500 eV (PAW, Γ point, dipole correction) then relaxed it for up to 12 steps, towards 0.12 eV/Å. Atoms tagged 0 stayed where the potentials put them, and those tagged 2 moved as one body. The undoped stacks' and crystalline oxides' values were calculated beforehand in our DFT code, with the same PAW files. A threshold shift is the vacuum step of a blank, which is the same stack with a layer of HfO₂, less this stack's. The learned potential is poor for open 4f shells, so it melted Y in place of Dy, and only the DFT relaxation tells the two apart. There Dy is trivalent, with its 4f electrons held in the core, so their levels are left out of the gap.", "check_against_measurements": "This method missed its check: for six elements, differences between mean shifts were 0.32 V off, where 0.25 was allowed and predicting no change gives 0.44. That supports a large change's direction, and not its size. The other quantities are unchecked. Measured with Dy alone, in other stacks: about −0.25 V from a 1 nm cap, of which an unknown share reached the interface (Van Elshocht et al., Journal of Vacuum Science and Technology B 27, 209, 2009). No measured shift was compared for Nb.", "limits": "There is no silicon channel, gate metal or fixed charge, and the layer was put at the interface by hand. The potentials have no explicit long-range electrostatics. PET-MAD's energies favour large dipoles more than r²SCAN's do, so it probably exaggerates differences between layers. The slab's free faces can set its gap. The melt's height is fixed by an assumed volume for each oxide, which the added thickness mostly repeats.", "note": "This is one small glass. Its step scatters from glass to glass by 0.6 to 1.2 V, depending on the layer, so only the mean of many is a prediction. A state's shares are as our DFT code divides it among the atoms, and another division would give other shares.", "caution": "Some of these results are doubtful; see the notes after them.", "zero_of_the_shifts": "The blank only adds HfO₂ to HfO₂, which should shift nothing, yet its vacuum step lies 0.26 ± 0.05 V from that of the stack with no layer, for an unknown cause. So the zero of these shifts is unsure by about that much, and those from the blank were mostly more negative than the measured ones.", "threshold_shift_of_all_cells_V": {"mean": -0.32, "standard_error": 0.066, "cells": 128, "mean_from_the_stack_with_no_layer": -0.056}, "r2SCAN": {"vacuum_step_hafnia_less_silica_eV": -2.263, "slab_gap_eV": 2.783, "highest_filled_state_shares": {"O": 0.94, "Si": 0.03, "Hf": 0.01, "Dy": 0.02, "Nb": 0.0}, "lowest_empty_state_shares": {"O": 0.31, "Si": 0.0, "Hf": 0.05, "Dy": 0.02, "Nb": 0.62}, "threshold_shift_V": 0.472, "largest_force_left_eV_per_angstrom": 0.105, "dopants": {"Dy": {"effective_coordination_number": 5.59, "oxygen_bond_angstrom": 2.266, "share_of_its_oxygens_on_Si": 0.32, "share_of_its_oxygens_on_Hf": 0.64}, "Nb": {"effective_coordination_number": 5.0, "oxygen_bond_angstrom": 1.955, "share_of_its_oxygens_on_Si": 0.09, "share_of_its_oxygens_on_Hf": 0.82}}, "Si_O_Si_bridges": 44, "oxygens_on_one_Si": 8, "O_O_bonds": 0}, "structure_from_the_learned_potentials": {"cell_angstrom": [10.5, 10.5, 29.0], "elements": "O O Si O Si O Si O O O O Si O Si O O Si O O O O O O Si O O O O Si O O O Si Si Si O O Si O O Si O Si O O Si Si O O Si O Si Si O Si Si O O O O O O O O O O O Si O O Si Si Hf O O Hf O Hf Hf O O O O O O Hf O Hf O O O O O Hf Hf O Hf Hf O O Hf Hf O O Hf Hf Hf O O Hf O Hf O O O O O O Hf Hf O O O Hf O Hf O O O O O O O O O O O O Hf O O O Hf Hf Dy Nb O O Dy O Dy Dy O Dy O O O O O O O O Nb Dy O O", "tags": "1110001100010010101011111100111101111010010011000101000010111001101101012222221122122222112122221221112112112121112222121212112111211111211211211111111111111111111111", "positions_angstrom": [[7.024, 2.801, 10.144], [3.34, 5.674, 9.724], [2.432, 6.68, 10.622], [10.055, 2.446, 8.815], [4.059, 4.326, 5.865], [10.076, 6.903, 7.657], [4.816, 6.173, 13.95], [5.414, 2.11, 12.246], [9.13, 8.247, 5.778], [6.52, 6.773, 7.62], [8.006, 0.011, 5.71], [4.387, 8.9, 10.391], [5.602, 4.932, 5.799], [1.937, 6.441, 5.557], [1.362, 7.365, 9.578], [5.473, 0.71, 6.448], [6.485, 5.61, 11.694], [7.048, 4.171, 7.852], [7.484, 6.817, 12.032], [9.766, 10.467, 7.563], [9.043, 0.473, 10.086], [5.512, 8.025, 9.662], [3.521, 9.679, 9.248], [2.954, 0.687, 9.244], [4.738, 3.53, 9.254], [9.928, 7.69, 11.689], [3.003, 5.303, 5.019], [2.064, 6.485, 7.183], [8.824, 0.35, 11.688], [7.903, 1.573, 12.229], [1.97, 3.481, 9.329], [5.047, 5.902, 12.359], [3.913, 1.186, 6.292], [8.43, 7.956, 11.284], [6.292, 3.941, 9.264], [3.49, 0.623, 13.148], [4.907, 7.629, 14.594], [9.46, 9.825, 6.073], [6.424, 5.324, 10.121], [7.665, 1.368, 7.905], [1.809, 9.397, 5.815], [8.076, 7.875, 9.676], [6.841, 5.403, 6.797], [6.835, 9.361, 7.824], [8.075, 9.438, 11.904], [0.84, 2.436, 9.874], [6.793, 7.977, 8.679], [0.389, 10.054, 5.29], [3.007, 0.001, 5.582], [4.378, 0.896, 11.863], [3.948, 2.685, 5.573], [3.329, 4.287, 8.923], [1.074, 7.456, 8.018], [0.328, 6.162, 5.252], [9.141, 1.09, 8.58], [9.542, 6.713, 6.13], [1.29, 2.05, 14.233], [3.537, 4.511, 7.346], [5.071, 9.986, 11.388], [3.678, 1.438, 10.496], [1.777, 6.002, 11.886], [3.166, 1.264, 7.737], [1.465, 8.93, 7.378], [0.519, 2.723, 11.477], [3.374, 7.915, 11.16], [2.218, 7.992, 5.053], [1.255, 4.526, 16.383], [6.838, 2.638, 11.736], [8.254, 5.712, 6.017], [1.398, 0.914, 9.639], [6.946, 0.243, 6.954], [0.18, 2.151, 13.015], [9.817, 8.809, 23.543], [2.813, 2.311, 21.974], [8.062, 4.715, 23.97], [8.066, 0.901, 22.455], [9.811, 2.314, 21.972], [4.564, 0.901, 22.458], [4.515, 5.182, 18.8], [8.113, 8.536, 16.28], [2.814, 7.559, 21.958], [1.065, 9.953, 23.975], [8.061, 1.227, 20.334], [8.068, 9.958, 23.976], [9.815, 5.032, 22.155], [6.316, 8.81, 23.547], [6.314, 10.286, 22.166], [1.067, 6.147, 22.438], [6.296, 6.328, 18.48], [9.724, 1.267, 18.112], [4.562, 9.957, 23.981], [6.375, 1.168, 18.252], [9.82, 7.56, 21.955], [2.816, 3.565, 23.556], [6.314, 3.568, 23.551], [8.063, 2.272, 23.927], [2.854, 2.565, 19.87], [9.813, 3.566, 23.554], [9.816, 10.286, 22.16], [9.96, 6.503, 18.178], [4.526, 10.402, 18.486], [8.165, 5.226, 18.527], [4.566, 2.27, 23.931], [4.577, 3.687, 20.194], [6.283, 7.864, 19.837], [1.065, 0.9, 22.454], [9.702, 2.462, 19.775], [1.079, 8.998, 20.11], [1.065, 7.511, 23.914], [9.895, 7.86, 19.833], [1.065, 4.709, 23.972], [1.102, 5.084, 18.626], [7.985, 3.698, 19.871], [4.535, 8.975, 20.039], [6.315, 5.033, 22.15], [8.068, 7.517, 23.909], [6.31, 2.312, 21.971], [2.817, 5.03, 22.158], [2.774, 7.899, 19.871], [8.066, 6.15, 22.436], [4.756, 0.556, 16.447], [4.566, 4.714, 23.972], [8.206, 6.406, 20.228], [2.815, 8.808, 23.546], [0.968, 1.106, 20.106], [9.656, 7.297, 16.175], [1.061, 2.266, 23.928], [4.567, 6.481, 20.352], [7.638, 2.603, 15.855], [8.004, 5.712, 16.57], [6.317, 7.562, 21.957], [0.949, 6.387, 20.298], [5.986, 3.711, 18.071], [2.897, 3.942, 18.25], [10.187, 9.154, 18.073], [8.079, 8.882, 19.76], [4.568, 7.516, 23.909], [3.992, 2.923, 15.685], [6.341, 2.462, 19.886], [2.815, 10.284, 22.162], [0.666, 8.049, 15.261], [4.637, 1.136, 20.253], [4.565, 6.148, 22.437], [5.859, 2.315, 16.603], [8.094, 10.082, 17.958], [1.113, 10.476, 18.42], [2.732, 6.424, 18.525], [9.623, 3.054, 13.909], [8.028, 4.514, 14.567], [2.885, 1.231, 18.418], [6.231, 7.236, 16.296], [0.586, 7.032, 13.296], [6.007, 8.941, 18.011], [2.933, 0.825, 15.134], [9.826, 3.904, 18.129], [4.361, 5.626, 16.752], [10.14, 0.617, 12.637], [9.497, 6.139, 14.506], [7.096, 4.17, 12.372], [6.028, 5.368, 14.708], [1.05, 3.637, 20.02], [1.156, 0.705, 16.609], [3.108, 4.563, 15.929], [10.338, 2.494, 16.134], [3.314, 5.478, 14.306], [2.715, 9.294, 18.201]]}, "structure_after_r2SCAN": {"cell_angstrom": [10.5, 10.5, 29.0], "elements": "O O Si O Si O Si O O O O Si O Si O O Si O O O O O O Si O O O O Si O O O Si Si Si O O Si O O Si O Si O O Si Si O O Si O Si Si O Si Si O O O O O O O O O O O Si O O Si Si Hf O O Hf O Hf Hf O O O O O O Hf O Hf O O O O O Hf Hf O Hf Hf O O Hf Hf O O Hf Hf Hf O O Hf O Hf O O O O O O Hf Hf O O O Hf O Hf O O O O O O O O O O O O Hf O O O Hf Hf Dy Nb O O Dy O Dy Dy O Dy O O O O O O O O Nb Dy O O", "tags": "1110001100010010101011111100111101111010010011000101000010111001101101012222221122122222112122221221112112112121112222121212112111211111211211211111111111111111111111", "positions_angstrom": [[6.97, 2.71, 10.102], [3.38, 5.697, 9.656], [2.461, 6.662, 10.571], [10.055, 2.446, 8.815], [4.059, 4.326, 5.865], [10.076, 6.903, 7.657], [4.664, 5.951, 13.775], [5.374, 2.039, 12.259], [9.13, 8.247, 5.778], [6.52, 6.773, 7.62], [8.006, 0.011, 5.71], [4.386, 8.869, 10.36], [5.602, 4.932, 5.799], [1.937, 6.441, 5.557], [1.365, 7.364, 9.576], [5.473, 0.71, 6.448], [6.459, 5.548, 11.627], [7.048, 4.171, 7.852], [7.428, 6.764, 12.022], [9.766, 10.467, 7.563], [9.017, 0.438, 10.066], [5.508, 7.984, 9.652], [3.512, 9.645, 9.225], [2.95, 0.652, 9.217], [4.73, 3.509, 9.254], [9.89, 7.594, 11.656], [3.003, 5.303, 5.019], [2.064, 6.485, 7.183], [8.794, 0.286, 11.654], [7.854, 1.493, 12.207], [1.977, 3.488, 9.314], [4.972, 5.795, 12.185], [3.913, 1.186, 6.292], [8.393, 7.893, 11.275], [6.285, 3.897, 9.238], [3.397, 0.455, 13.004], [4.619, 7.377, 14.49], [9.46, 9.825, 6.073], [6.477, 5.283, 10.061], [7.665, 1.368, 7.905], [1.809, 9.397, 5.815], [8.068, 7.848, 9.671], [6.841, 5.403, 6.797], [6.835, 9.361, 7.824], [8.061, 9.373, 11.903], [0.86, 2.423, 9.83], [6.793, 7.977, 8.679], [0.389, 10.054, 5.29], [3.007, 0.001, 5.582], [4.358, 0.83, 11.804], [3.948, 2.685, 5.573], [3.339, 4.284, 8.912], [1.074, 7.456, 8.018], [0.328, 6.162, 5.252], [9.141, 1.09, 8.58], [9.542, 6.713, 6.13], [1.297, 1.943, 14.15], [3.537, 4.511, 7.346], [5.113, 9.96, 11.322], [3.69, 1.412, 10.449], [1.828, 5.902, 11.795], [3.166, 1.264, 7.737], [1.465, 8.93, 7.378], [0.546, 2.686, 11.433], [3.373, 7.9, 11.151], [2.218, 7.992, 5.053], [1.128, 4.195, 16.144], [6.788, 2.547, 11.687], [8.254, 5.712, 6.017], [1.398, 0.895, 9.61], [6.946, 0.243, 6.954], [0.202, 2.062, 12.922], [9.688, 8.432, 23.233], [2.684, 1.935, 21.664], [7.933, 4.339, 23.66], [7.937, 0.525, 22.145], [9.682, 1.937, 21.661], [4.435, 0.525, 22.148], [4.39, 4.811, 18.488], [7.975, 8.299, 16.022], [2.685, 7.182, 21.648], [0.936, 9.577, 23.665], [7.93, 0.848, 20.029], [7.939, 9.581, 23.666], [9.686, 4.655, 21.845], [6.187, 8.434, 23.237], [6.185, 9.909, 21.856], [0.938, 5.77, 22.128], [6.158, 5.984, 18.184], [9.589, 0.917, 17.859], [4.433, 9.58, 23.67], [6.259, 0.831, 17.969], [9.691, 7.183, 21.645], [2.687, 3.188, 23.246], [6.186, 3.191, 23.241], [7.934, 1.895, 23.617], [2.729, 2.191, 19.55], [9.684, 3.189, 23.243], [9.688, 9.909, 21.849], [9.851, 6.152, 17.914], [4.396, 10.043, 18.19], [8.039, 4.886, 18.236], [4.437, 1.893, 23.621], [4.45, 3.322, 19.898], [6.14, 7.501, 19.546], [0.936, 0.524, 22.143], [9.563, 2.112, 19.485], [0.951, 8.627, 19.815], [0.936, 7.134, 23.604], [9.773, 7.495, 19.55], [0.936, 4.333, 23.661], [0.984, 4.721, 18.327], [7.846, 3.334, 19.568], [4.396, 8.611, 19.75], [6.186, 4.656, 21.84], [7.939, 7.14, 23.599], [6.181, 1.936, 21.661], [2.688, 4.653, 21.847], [2.645, 7.529, 19.566], [7.937, 5.774, 22.126], [4.688, 0.173, 16.171], [4.438, 4.337, 23.662], [8.079, 6.025, 19.937], [2.686, 8.431, 23.236], [0.865, 0.726, 19.798], [9.568, 7.114, 15.989], [0.932, 1.89, 23.618], [4.434, 6.111, 20.048], [7.587, 2.352, 15.639], [7.892, 5.49, 16.329], [6.188, 7.186, 21.647], [0.836, 6.018, 20.005], [5.862, 3.357, 17.772], [2.772, 3.566, 17.956], [10.044, 8.781, 17.788], [7.954, 8.498, 19.482], [4.44, 7.14, 23.599], [3.936, 2.544, 15.44], [6.208, 2.114, 19.584], [2.686, 9.908, 21.852], [0.592, 7.882, 15.133], [4.495, 0.768, 19.94], [4.436, 5.772, 22.126], [5.791, 1.957, 16.306], [7.96, 9.77, 17.735], [0.983, 10.108, 18.115], [2.61, 6.058, 18.222], [9.614, 2.923, 13.801], [7.986, 4.338, 14.401], [2.762, 0.886, 18.06], [6.123, 6.998, 16.047], [0.569, 6.857, 13.188], [5.895, 8.612, 17.759], [2.826, 0.51, 14.984], [9.689, 3.558, 17.846], [4.222, 5.22, 16.458], [10.137, 0.543, 12.562], [9.475, 5.928, 14.339], [7.057, 4.089, 12.284], [5.964, 5.236, 14.48], [0.923, 3.256, 19.709], [0.968, 0.321, 16.339], [2.975, 4.156, 15.64], [10.191, 2.21, 15.923], [3.238, 5.099, 14.053], [2.588, 8.934, 17.908]]}, "notes_on_the_results": {"known_limit": "Where our DFT code holds a lanthanide's 4f shell in the core, it uses pslibrary's PAW files with an added f projector. That projector was set by agreement with VASP, so a repeat in VASP isn't wholly independent. "}, "run_times": ["melt and quench of 2 cells with the learned potential PET-MAD, 64 runs (166 atoms): 2,020 to 5,031 s each on 4 vCPUs (AMD EPYC, Intel Xeon).", "r²SCAN relaxation in our DFT code, 128 runs (166 atoms): 117 to 952 s each on 16 vCPUs (AMD EPYC, Intel Xeon).", "HSE06 single point in our DFT code, 4 runs (166 atoms): 514 to 1,185 s each on 16 vCPUs (AMD EPYC, Intel Xeon)."]}